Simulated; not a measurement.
{"formula": "La2MnRh3Ge4", "space_group": "P-4m2", "property": "relaxed structure and formation energy", "method": {"name": "r²SCAN", "program": "our DFT code", "known_error": "On magnetic metals in our tests, it missed measured formation enthalpies by 0.08 eV per atom and volumes by 2% on average. Its competing phases and elements may have used any of our builds. Put on one zero, their energies agreed within 0.13 meV per atom in nine of ten, but about one magnetic run in fifty ended in another state."}, "notes": ["A learned potential took the relaxation's first steps, and DFT finished it. No distortion of lower symmetry was looked for, except any that an order of spins or orbitals brings, so the crystal may be unstable against one.", "The hull is built from a list of measured and predicted phases of these elements, in the same method. Most of those were relaxed by a learned potential and then loosely by DFT, which in a few left the potential's cell as it was.", "In our tests the cohesive energies of 22 transition metals missed by 0.4 eV per atom on average, and a compound carries its elements' errors in proportion.", "The states at the Fermi level are averaged over about 0.1 eV.", "A label such as Rh1 counts that element's sites, in the structure's order.", "The formation energy is relative to double hcp La, antiferromagnetic δ-Mn (lower in r²SCAN than its usual form), fcc Rh and diamond Ge.", "r²SCAN can give a metal moments that are too large, or that the real one lacks, and can choose the wrong order."], "caution": "Some of these results are doubtful; see the notes after them.", "values": {"formation_energy_eV_per_atom": -0.839, "energy_above_hull_meV_per_atom": 49, "cohesive_energy_eV_per_atom": 5.13, "band_gap_eV": 0.0, "states_at_fermi_level_per_eV_per_atom": 0.6, "unenhanced_sommerfeld_coefficient_mJ_per_K2_per_mol_of_atoms": 1.41, "density_g_per_cm3": 8.17, "volume_Å3_per_atom": 18.95, "magnetic_order": "antiferromagnetic", "kind_of_order_is_decided_in_this_method": true, "net_moment_μB_per_formula_unit": 0.0, "dimensions_of_bonding": 3, "is_polar": false, "nearest_neighbours_Å": {"Rh–Ge": 2.48, "Mn–Ge": 2.57, "La–Ge": 3.27}, "neighbours": {"La": "8 Ge (4 at 3.27 and 4 at 3.30 Å), 6 Rh (4 at 3.28 and 2 at 3.42 Å) and 2 Mn at 3.42 Å", "Mn": "4 Ge at 2.57 Å, 4 Rh at 3.03 Å and 4 La at 3.42 Å", "Rh1": "4 Ge at 2.57 Å, 4 Mn at 3.03 Å and 4 La at 3.42 Å", "Rh2": "5 Ge (4 at 2.48 and 1 at 2.50 Å) and 4 La at 3.28 Å", "Ge1 and Ge2": "4 Rh at 2.48 Å, 4 Ge at 3.03 Å and 4 La at 3.30 Å", "Ge3": "3 Rh (1 at 2.50 and 2 at 2.57 Å), 2 Mn at 2.57 Å and 4 La at 3.27 Å"}, "shortest_distances_of_other_pairs_Å": {"Rh–Rh": 3.93}, "lowest_mixture_of_other_formulas": [{"formula": "LaRh2Ge2", "space_group": "I4/mmm", "share_of_atoms": 0.75, "formation_energy_eV_per_atom": -0.967, "structure_is_from": "the Materials Project"}, {"formula": "LaMn2Ge2", "space_group": "I4/mmm", "share_of_atoms": 0.25, "formation_energy_eV_per_atom": -0.653, "structure_is_from": "the Materials Project"}], "energy_above_that_mixture_meV_per_atom": 49}, "structure": {"cell": {"a": 4.281, "c": 10.34}, "sites": [["La", "2g", 0, 0.5, 0.2575], ["Mn", "1a", 0, 0, 0], ["Rh", "1b", 0.5, 0.5, 0], ["Rh", "2g", 0, 0.5, 0.6213], ["Ge", "1c", 0.5, 0.5, 0.5], ["Ge", "1d", 0, 0, 0.5], ["Ge", "2g", 0, 0.5, 0.8632]], "relaxed_in": "r²SCAN", "before_relaxation": {"source": "a calculated one from the Alexandria database", "space_group": "P-4m2", "cell": {"a": 4.288, "c": 10.341}, "sites": [["La", "2g", 0, 0.5, 0.256], ["Mn", "1a", 0, 0, 0], ["Rh", "1b", 0.5, 0.5, 0], ["Rh", "2g", 0, 0.5, 0.625], ["Ge", "1c", 0.5, 0.5, 0.5], ["Ge", "1d", 0, 0, 0.5], ["Ge", "2g", 0, 0.5, 0.8681]]}}, "repeats": [{"of": "relaxation and ground state", "report": ["VASP relaxed La₂MnRh₃Ge₄ again in r²SCAN, from our DFT code's structure but with its own starting spins, with VASP's own PAW files and energies of the elements. Our DFT code's values are in brackets.", "It has space group P-4m2, with a = 4.296 Å (4.281 Å), c = 10.276 Å (10.340 Å), and no atom shifted by more than 0.019 Å within the cell.", "Formation energy: −0.843 eV per atom (−0.839).", "Volume: 18.96 Å³ per atom (18.95).", "Gap: 0.00 eV (0.00).", "Net moment: 0.00 μB per formula unit (0.00).", "Largest site moment: 3.72 μB (3.73).", "Magnetism: antiferromagnetic, with no net moment. Spins are opposed in half of the Mn–Mn pairs at 4.30 Å and in all at 6.08 Å. The spins form alternating (101) layers, 4.0 Å apart. The moments within atomic spheres, whose radii are about 0.4 of each atom's shortest bond and so grow with it, are Mn ±3.72; Ge3 ±0.07 and 0.00 μB.", "This is the lowest state found from six collinear starts (two more did not converge). On the structure relaxed from parallel spins, rougher runs with fewer k-points give the states these energies in meV per Mn, by the share of Mn–Mn pairs that are opposed: half at 4.30 Å and none at 10.28 Å, −5.0; this order (half at 4.30 Å and all at 10.28 Å), −4.6; parallel, 0; none at 4.30 Å and all at 10.28 Å, +20; all at 4.30 Å and all at 10.28 Å, +122. With the full k-points, this state lies 19.2 meV per Mn below parallel spins. The order that is lowest in the list has no final run to set against this one, so the pattern of the opposed spins is in doubt. Relaxing this state failed or led to another, so its structure is not its own minimum. The list leaves out further states, from +134 up."], "run_times": {"this_calculation": ["The learned potential PET-OMat, finite-difference Hessian to precondition DFT's relaxation, 2 runs: 10 s (20 atoms) and 12 s (10 atoms) on 4 vCPUs."]}}], "notes_on_the_results": {"notes": ["Another structure of this formula, one built by analogy with a form of La₂Rh₃IrGe₄, in space group P-4m2 too but with its atoms arranged differently, lies 45 meV per atom below the crystal. That structure has a formation energy of −0.885 eV per atom and 18.8 Å³ per atom, and is listed with 10 atoms in its primitive cell. On its own mesh of k-points, that structure's gap is zero in r²SCAN.", "In its magnetic order, a distortion shifts atoms by up to 0.01 Å, which is averaged out in the structure that is given."]}, "run_times": {"relaxation_and_ground_state": ["The learned potential PET-OMat, first guess at the structure, which DFT may not use (10 atoms): 9 s on 4 vCPUs (AMD EPYC).", "Our DFT code, r²SCAN single point, 5 runs (10 atoms, spin-polarised): from 58 s (64 k-points) to 83 s (256 k-points, light settings) on 4 vCPUs (Intel Xeon), summing to 5.9 min.", "Our DFT code, r²SCAN single point, 10 runs (spin-polarised): from 25 s (20 atoms, 100 k-points, light settings) to 2.8 min (40 atoms, 128 k-points) on 16 vCPUs (Intel Xeon), summing to 9.2 min.", "Our DFT code, r²SCAN relaxation, 3 runs (spin-polarised): from 32 s (10 atoms, 196 k-points, 5 steps) to 2.6 min (40 atoms, 50 k-points, 4 steps) on 16 vCPUs (Intel Xeon), summing to 4.6 min.", "Our DFT code, r²SCAN single point with band energies (20 atoms, 256 k-points, bands at 113 k-points, spin-polarised): 4.2 min on 16 vCPUs (Intel Xeon).", "Together these used 5.2 vCPU-hours."]}}